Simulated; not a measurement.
{"formula": "Sc2MgTiO", "space_group": "P4/mmm", "property": "Bader charges", "method": {"name": "r²SCAN, with Bader's analysis of the density", "program": "our DFT code", "known_error": "In our tests on over 100 crystals, our DFT code's and VASP's mean charges of an element differed by 0.01 e in the median, and by about 0.3 e at most, in perchlorates, where our DFT code's match a calculation with all the electrons."}, "notes": ["A Bader charge is not an oxidation state: in a salt it's usually smaller, and in an alloy it also counts how the atoms share the space.", "Our own script averages the atoms' charges, and gives any maximum of the density on a bond between two like atoms of a non-metal or metalloid to those atoms.", "Electrons between the atoms, as in an electride, count as an atom's unless the density has a maximum there.", "The remaining notes are on the crystal's structure and ground state.", "r²SCAN can give a metal moments that are too large, or that the real one lacks, and can choose the wrong order."], "caution": "Some of these results are doubtful; see the notes after them.", "structure": {"cell": {"a": 4.429, "c": 4.308}, "sites": [["Sc", "2e", 0, 0.5, 0.5], ["Mg", "1a", 0, 0, 0], ["Ti", "1c", 0.5, 0.5, 0], ["O", "1d", 0.5, 0.5, 0.5]], "relaxed_in": "r²SCAN", "starting_structure": "a calculated one from the Alexandria database"}, "values": {"mean_charges_e": {"Sc": 0.98, "Mg": null, "Ti": -0.99, "O": -1.61}, "mean_basin_volumes_Å3": {"Sc": 15.3, "Mg": 7.9, "Ti": 29.2, "O": 12.0}, "electrons_outside_the_atoms_per_formula_unit": null}, "ground_state": {"method": "r²SCAN", "program": "our DFT code", "energy_above_hull_meV_per_atom": 88, "magnetic_order": "antiferromagnetic"}, "notes_on_the_results": {"notes": ["The density has maxima away from the nuclei, whose 0.61 electrons per formula unit belong to no atom.", "Some are so faint that a small change of the density could remove them. Mg has +1.25 e with them and about +0.64 without, so its charge is not settled.", "The basins leave out 6% of the cell, where the density is under 0.001 electrons per bohr³ or belongs to no atom."]}, "run_times": {"this_property": ["Our DFT code, r²SCAN single point with Bader charges (10 atoms, 8×8×8 k-mesh, spin-polarised): 77 s on 4 vCPUs (Intel Xeon)."]}}